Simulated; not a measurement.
{"formula": "Rb2LaNb2O7Cl", "space_group": "P4/mmm", "property": "effective masses", "method": {"name": "r²SCAN without spin–orbit coupling or phonons, as the bare bands' conductivity masses, averaged over each edge's carriers at 300 K", "program": "The DFT code and BoltzTraP2 26.3.1", "known_error": "In our tests against HSE06 with spin–orbit coupling, r²SCAN's mean masses were 8% off for the electrons of 12 semiconductors and 13% off for the holes of nine, which were mostly too light."}, "notes": ["A carrier's mass is the harmonic mean over directions.", "The distance to the next band is the least at one k-point, among the states within 0.1 eV of the edge.", "Values are capped at 50 mₑ. A heavier mass is only rough, and the interpolation's noise can make it far too light.", "The remaining notes are on the crystal's structure and ground state.", "The gap in r²SCAN is typically 20 to 30% too narrow, by our tests."], "caution": "Some of these results are doubtful; see the notes after them.", "values": {"electron_mass_mₑ": 0.57, "electron_masses_by_direction_mₑ": {"in the ab plane": 0.38, "along c": "over 50"}, "electron_density_of_states_mass_mₑ": 1.2, "effective_density_of_conduction_states_at_300_K_per_cm3": 3.2e+19, "conduction_bottom_at": "Z", "distance_to_the_next_conduction_band_eV": 0.03, "hole_mass_mₑ": 2.5, "hole_masses_by_direction_mₑ": {"in the ab plane": 1.7, "along c": "over 50"}, "hole_density_of_states_mass_mₑ": 9.4, "effective_density_of_valence_states_at_300_K_per_cm3": 7.2e+20, "valence_top_at": "X", "distance_to_the_next_valence_band_eV": 0.0}, "structure": {"cell": {"a": 3.886, "c": 15.077}, "sites": [["Rb", "2g", 0, 0, 0.3669], ["La", "1a", 0, 0, 0], ["Nb", "2h", 0.5, 0.5, 0.1518], ["O", "1c", 0.5, 0.5, 0], ["O", "2h", 0.5, 0.5, 0.2694], ["O", "4i", 0, 0.5, 0.1233], ["Cl", "1d", 0.5, 0.5, 0.5]], "relaxed_in": "r²SCAN", "starting_structure": "a measured one from the Crystallography Open Database"}, "ground_state": {"method": "r²SCAN", "program": "dft", "energy_above_hull_meV_per_atom": 19, "magnetic_order": "none"}, "notes_on_the_results": {"notes": ["Electrons, whose edge lies at Z: 0.38 mₑ in the ab plane and over 100000 along c, with a harmonic mean of 0.57. Their density-of-states mass, with all bands and valleys, is 1.18 mₑ. At the edge's own wavevector, the next band lies 0.04 eV higher. Among the states within 0.1 eV of the edge, that vertical distance falls to about 0.03 eV.", "Holes, whose edge lies at X: 1.69 mₑ in the ab plane and over 290 along c, with a harmonic mean of 2.53. Their density-of-states mass, with all bands and valleys, is 9.41 mₑ. At the edge's own wavevector, the next band lies 0.21 eV lower. Among the states within 0.1 eV of the edge, that vertical distance falls to zero.", "HSE06 puts the valence top at R, so the holes' masses may differ from these."]}, "run_times": {"this_property": ["r²SCAN single point with band energies, 3 runs (13 atoms, 36 k-points): from 7 s (bands at 2 k-points) to 15 s (bands at 68 k-points) on 4 vCPUs (AMD EPYC), summing to 34 s.", "r²SCAN single point with band energies, 4 runs (13 atoms, 36 k-points): from 11 s (bands at 207 k-points) to 16 s (bands at 320 k-points) on 16 vCPUs (AMD EPYC), summing to 55 s.", "BoltzTraP2, band interpolation and Boltzmann transport (13 atoms, 7 bands, 525 irreducible k-points): 22 s on 4 vCPUs (AMD EPYC).", "Together these used 18 vCPU-minutes."]}}